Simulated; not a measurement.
{"material": "amorphous SiO₂/largely crystalline HfO₂ with an oxide layer of 50% Mo and 50% Zr", "family": "dipole layers between amorphous silica and largely crystalline hafnia", "design": {"dopant": "Zr", "codopant": "Mo", "share": 50}, "added_cations_1e14_per_cm2": {"Mo": 3.63, "Zr": 3.63}, "method": "Learned potentials made this structure. NEP89 quenched the two films, and PET-MAD relaxed them, and then, with every mass set to 25 u, melted the middle of the stack at 5000 K, held it at 3200 K for 4.5 ps, cooled it to 1400 K in 9 ps and then to 100 K, and relaxed it. r²SCAN at 500 eV (PAW, Γ point, dipole correction) then relaxed it for up to 12 steps, towards 0.12 eV/Å. Atoms tagged 0 stayed where the potentials put them, and those tagged 2 moved as one body. The undoped stacks' and crystalline oxides' values were calculated beforehand in the DFT code, with the same PAW files. A threshold shift is the vacuum step of a blank, which is the same stack with a layer of HfO₂, less this stack's.", "check_against_measurements": "This method missed its check: for six elements, differences between mean shifts were 0.32 V off, where 0.25 was allowed and predicting no change gives 0.44. That supports a large change's direction, and not its size. The other quantities are unchecked. No measured shift was compared for Mo. No measured shift was compared for Zr.", "limits": "There is no silicon channel, gate metal or fixed charge, and the layer was put at the interface by hand. The potentials have no explicit long-range electrostatics. PET-MAD's energies favour large dipoles more than r²SCAN's do, so it probably exaggerates differences between layers. The slab's free faces can set its gap. The melt's height is fixed by an assumed volume for each oxide, which the added thickness mostly repeats.", "note": "This is one small glass. Its step scatters from glass to glass by 0.6 to 1.2 V, depending on the layer, so only the mean of many is a prediction. A state's shares are as the DFT code divides it among the atoms, and another division would give other shares.", "zero_of_the_shifts": "The blank only adds HfO₂ to HfO₂, which should shift nothing, yet its vacuum step lies 0.26 ± 0.05 V from that of the stack with no layer, for an unknown cause. So the zero of these shifts is unsure by about that much, and those from the blank were mostly more negative than the measured ones. This layer's mean shift is negative from the blank and positive from the stack with no layer, so the calculation doesn't show which way it moves a threshold.", "threshold_shift_of_all_cells_V": {"mean": -0.153, "standard_error": 0.071, "cells": 123, "mean_from_the_stack_with_no_layer": 0.115}, "r2SCAN": {"vacuum_step_hafnia_less_silica_eV": -1.787, "slab_gap_eV": 2.204, "highest_filled_state_shares": {"O": 0.95, "Si": 0.04, "Hf": 0.0, "Zr": 0.0, "Mo": 0.01}, "lowest_empty_state_shares": {"O": 0.36, "Si": 0.01, "Hf": 0.01, "Zr": 0.0, "Mo": 0.62}, "threshold_shift_V": 0.325, "largest_force_left_eV_per_angstrom": 0.297, "dopants": {"Mo": {"effective_coordination_number": 3.8, "oxygen_bond_angstrom": 1.784, "share_of_its_oxygens_on_Si": 0.2, "share_of_its_oxygens_on_Hf": 0.33}, "Zr": {"effective_coordination_number": 5.3, "oxygen_bond_angstrom": 2.065, "share_of_its_oxygens_on_Si": 0.23, "share_of_its_oxygens_on_Hf": 0.68}}, "Si_O_Si_bridges": 43, "oxygens_on_one_Si": 10, "O_O_bonds": 0}, "structure_from_the_learned_potentials": {"cell_angstrom": [10.5, 10.5, 30.0], "elements": "O Si O O O O O O O O O O O Si Si Si O O Si Si O O O O Si Si O Si Si O Si O Si O O O O Si O Si Si O O O Si O O O O O Si O O O O O O O Si O Si O Si O O Si Si Si Si O O O Hf O O Hf Hf O O O O O O O O O O O O Hf O O O Hf O Hf O O O O O O Hf O Hf O O Hf Hf Hf O O Hf O O O Hf Hf O O O O Hf O Hf Hf O Hf O Hf O Hf O O Hf Hf O O O Hf O O O Hf Zr Mo Mo O O Mo O O O O Zr Zr Zr O O O O O O O O O O O O O Mo O", "tags": "0110011100010000110011011111000110010011100000101001011000011110001100111112112222211121222111121121222111221121222211221121212211222112221112121111111111111111111111111111", "positions_angstrom": [[9.02, 7.674, 6.081], [9.437, 7.353, 11.272], [1.84, 9.396, 9.732], [6.569, 7.898, 8.691], [5.704, 0.952, 7.733], [4.66, 0.142, 14.164], [8.527, 6.128, 11.939], [1.627, 3.328, 10.974], [7.184, 9.766, 6.143], [5.627, 4.313, 5.515], [6.888, 3.154, 7.4], [7.053, 1.426, 14.67], [9.786, 10.264, 6.041], [10.114, 6.482, 6.419], [3.222, 9.884, 6.361], [6.782, 3.162, 5.771], [0.404, 7.354, 10.577], [9.133, 9.248, 18.948], [4.653, 4.762, 6.781], [9.652, 3.538, 6.056], [5.994, 6.318, 10.545], [2.811, 7.093, 10.954], [3.261, 10.345, 7.913], [5.962, 2.56, 9.743], [6.917, 5.758, 11.786], [1.816, 7.767, 9.828], [2.789, 1.358, 10.048], [2.318, 6.453, 12.384], [9.175, 4.836, 8.678], [6.327, 1.685, 5.281], [5.993, 0.391, 6.209], [7.484, 9.804, 10.538], [6.241, 10.49, 14.37], [0.166, 2.249, 5.914], [3.303, 5.57, 6.356], [1.016, 5.449, 12.202], [5.41, 5.811, 7.746], [2.508, 6.942, 6.773], [7.009, 9.682, 13.2], [5.905, 2.83, 11.332], [7.773, 8.734, 9.346], [2.224, 7.022, 8.366], [3.272, 8.268, 6.281], [9.987, 6.098, 8.011], [8.67, 9.215, 6.572], [1.891, 0.118, 5.74], [8.569, 7.534, 9.972], [4.352, 3.371, 7.617], [6.415, 9.737, 15.809], [10.084, 5.055, 5.609], [0.534, 0.724, 6.443], [9.976, 4.527, 10.055], [1.067, 7.062, 6.062], [2.746, 3.108, 15.734], [6.744, 4.18, 11.62], [8.748, 9.251, 8.193], [8.274, 3.358, 5.2], [9.363, 3.619, 7.639], [5.638, 2.512, 8.206], [4.287, 2.936, 11.55], [8.127, 9.836, 12.048], [6.216, 6.198, 13.179], [0.36, 4.219, 11.376], [4.597, 10.316, 5.641], [0.81, 0.624, 8.073], [6.348, 6.304, 8.946], [2.8, 2.294, 11.401], [4.841, 6.087, 14.007], [2.168, 0.381, 8.963], [7.698, 5.417, 8.942], [9.229, 8.649, 12.22], [2.421, 1.614, 12.806], [2.078, 4.864, 20.492], [9.466, 6.338, 20.399], [7.114, 9.02, 21.192], [1.902, 0.786, 24.368], [8.837, 10.245, 20.729], [0.325, 3.88, 21.009], [3.651, 7.185, 24.799], [3.651, 9.992, 24.74], [7.15, 9.994, 24.748], [7.153, 1.935, 24.798], [3.652, 4.742, 24.745], [7.123, 3.724, 21.197], [3.87, 6.119, 20.535], [3.613, 3.558, 21.089], [8.891, 4.789, 22.792], [5.337, 3.482, 19.163], [8.9, 7.51, 22.984], [8.9, 0.788, 24.37], [5.4, 10.037, 22.786], [9.003, 0.691, 12.313], [1.723, 9.07, 19.091], [5.15, 10.083, 17.369], [1.668, 6.521, 19.413], [1.902, 6.037, 24.372], [6.787, 5.955, 19.693], [10.349, 0.175, 16.984], [8.89, 10.038, 22.786], [8.879, 8.333, 15.556], [7.149, 4.745, 24.753], [5.4, 4.789, 22.791], [5.402, 0.787, 24.372], [9.602, 6.577, 17.718], [6.994, 2.279, 18.87], [5.032, 4.942, 15.242], [3.651, 1.933, 24.798], [0.152, 3.373, 23.272], [1.791, 10.281, 17.297], [5.396, 4.788, 20.69], [1.899, 4.784, 22.79], [7.255, 0.995, 20.456], [3.653, 8.623, 23.269], [1.902, 2.258, 22.98], [5.402, 7.51, 22.986], [1.899, 10.033, 22.785], [5.431, 10.138, 20.692], [8.953, 4.487, 20.577], [0.149, 9.992, 24.738], [0.152, 7.185, 24.798], [9.583, 1.92, 14.542], [0.121, 8.81, 21.144], [0.152, 8.622, 23.268], [7.114, 8.104, 17.614], [7.151, 3.378, 23.275], [1.698, 10.429, 20.692], [7.153, 7.186, 24.8], [3.652, 3.374, 23.272], [1.913, 7.596, 13.461], [3.347, 4.652, 16.725], [0.153, 1.934, 24.797], [8.9, 6.039, 24.375], [5.404, 2.26, 22.986], [7.155, 5.433, 16.877], [3.438, 7.769, 19.295], [5.402, 6.038, 24.376], [8.902, 2.262, 22.984], [0.15, 4.743, 24.743], [8.564, 3.426, 18.952], [3.606, 2.184, 19.382], [3.565, 0.902, 20.945], [1.901, 7.507, 22.982], [10.475, 0.873, 20.809], [7.151, 8.627, 23.272], [8.586, 9.85, 17.036], [6.465, 6.518, 17.97], [10.065, 7.113, 16.075], [2.122, 10.14, 15.24], [3.495, 8.793, 17.232], [6.172, 3.227, 15.092], [10.184, 5.875, 14.942], [4.548, 7.476, 14.753], [2.669, 4.008, 18.676], [7.643, 3.768, 14.202], [10.44, 7.653, 19.406], [2.704, 8.048, 15.226], [3.106, 1.353, 14.671], [5.166, 0.922, 18.999], [4.631, 6.317, 17.898], [2.403, 6.133, 16.056], [3.603, 5.652, 13.034], [7.3, 0.675, 17.695], [9.765, 3.385, 12.301], [3.604, 8.822, 21.065], [0.97, 8.223, 16.542], [4.831, 2.639, 14.18], [5.184, 8.891, 19.102], [6.096, 2.854, 16.802], [1.979, 1.102, 18.909], [3.683, 0.867, 16.889], [8.63, 2.275, 13.212], [6.799, 1.827, 12.203]]}, "structure_after_r2SCAN": {"cell_angstrom": [10.5, 10.5, 30.0], "elements": "O Si O O O O O O O O O O O Si Si Si O O Si Si O O O O Si Si O Si Si O Si O Si O O O O Si O Si Si O O O Si O O O O O Si O O O O O O O Si O Si O Si O O Si Si Si Si O O O Hf O O Hf Hf O O O O O O O O O O O O Hf O O O Hf O Hf O O O O O O Hf O Hf O O Hf Hf Hf O O Hf O O O Hf Hf O O O O Hf O Hf Hf O Hf O Hf O Hf O O Hf Hf O O O Hf O O O Hf Zr Mo Mo O O Mo O O O O Zr Zr Zr O O O O O O O O O O O O O Mo O", "tags": "0110011100010000110011011111000110010011100000101001011000011110001100111112112222211121222111121121222111221121222211221121212211222112221112121111111111111111111111111111", "positions_angstrom": [[9.02, 7.674, 6.081], [9.4, 7.336, 11.29], [1.833, 9.397, 9.736], [6.569, 7.898, 8.691], [5.704, 0.952, 7.733], [4.728, 0.004, 14.891], [8.492, 6.095, 11.929], [1.55, 3.17, 11.112], [7.184, 9.766, 6.143], [5.627, 4.313, 5.515], [6.888, 3.154, 7.4], [7.104, 1.294, 14.678], [9.786, 10.264, 6.041], [10.114, 6.482, 6.419], [3.222, 9.884, 6.361], [6.782, 3.162, 5.771], [0.384, 7.38, 10.62], [9.056, 8.929, 18.794], [4.653, 4.762, 6.781], [9.652, 3.538, 6.056], [5.981, 6.298, 10.545], [2.788, 7.059, 10.919], [3.261, 10.345, 7.913], [5.938, 2.564, 9.743], [6.886, 5.721, 11.789], [1.792, 7.768, 9.818], [2.83, 1.359, 10.018], [2.249, 6.397, 12.313], [9.175, 4.836, 8.678], [6.327, 1.685, 5.281], [5.993, 0.391, 6.209], [7.47, 9.8, 10.541], [6.321, 10.363, 14.494], [0.166, 2.249, 5.914], [3.303, 5.57, 6.356], [0.967, 5.386, 12.149], [5.41, 5.811, 7.746], [2.508, 6.942, 6.773], [6.795, 9.625, 13.135], [5.891, 2.8, 11.334], [7.772, 8.735, 9.342], [2.224, 7.022, 8.366], [3.272, 8.268, 6.281], [9.987, 6.098, 8.011], [8.67, 9.215, 6.572], [1.891, 0.118, 5.74], [8.566, 7.536, 9.974], [4.352, 3.371, 7.617], [6.633, 9.428, 15.798], [10.084, 5.055, 5.609], [0.534, 0.724, 6.443], [9.985, 4.484, 10.036], [1.067, 7.062, 6.062], [2.577, 3.038, 15.574], [6.732, 4.145, 11.632], [8.748, 9.251, 8.193], [8.274, 3.358, 5.2], [9.363, 3.619, 7.639], [5.638, 2.512, 8.206], [4.269, 2.946, 11.557], [8.022, 9.793, 12.077], [6.145, 6.128, 13.182], [0.297, 4.132, 11.384], [4.597, 10.316, 5.641], [0.81, 0.624, 8.073], [6.348, 6.304, 8.946], [2.824, 2.221, 11.409], [4.743, 5.985, 13.953], [2.168, 0.381, 8.963], [7.698, 5.417, 8.942], [9.114, 8.598, 12.266], [2.576, 1.388, 12.769], [1.933, 4.588, 20.313], [9.323, 6.066, 20.191], [6.947, 8.697, 21.003], [1.736, 0.494, 24.185], [8.644, 9.926, 20.556], [0.17, 3.619, 20.821], [3.486, 6.893, 24.617], [3.485, 9.7, 24.558], [6.984, 9.702, 24.565], [6.987, 1.643, 24.616], [3.486, 4.45, 24.563], [6.957, 3.388, 20.988], [3.779, 5.852, 20.302], [3.437, 3.303, 20.916], [8.726, 4.497, 22.609], [5.144, 3.192, 18.977], [8.735, 7.218, 22.801], [8.735, 0.496, 24.188], [5.234, 9.745, 22.604], [8.928, 0.585, 12.503], [1.621, 8.855, 18.948], [5.003, 9.978, 17.119], [1.593, 6.289, 19.268], [1.736, 5.745, 24.19], [6.663, 5.574, 19.483], [10.149, 0.012, 16.758], [8.725, 9.746, 22.603], [8.939, 7.926, 15.481], [6.984, 4.453, 24.571], [5.235, 4.497, 22.608], [5.237, 0.495, 24.189], [9.732, 6.172, 17.514], [6.856, 2.008, 18.818], [4.84, 4.785, 15.153], [3.486, 1.641, 24.615], [-0.013, 3.081, 23.089], [1.531, 10.13, 17.201], [5.205, 4.458, 20.515], [1.734, 4.492, 22.607], [7.062, 0.696, 20.394], [3.488, 8.33, 23.086], [1.737, 1.966, 22.798], [5.236, 7.218, 22.804], [1.733, 9.741, 22.602], [5.289, 9.857, 20.484], [8.797, 4.215, 20.4], [-0.016, 9.7, 24.555], [-0.013, 6.893, 24.615], [9.615, 2.013, 14.581], [-0.014, 8.528, 20.973], [-0.014, 8.33, 23.085], [7.161, 7.58, 17.472], [6.986, 3.086, 23.092], [1.47, 10.212, 20.538], [6.987, 6.894, 24.618], [3.487, 3.082, 23.089], [1.817, 7.535, 13.384], [3.095, 4.593, 16.609], [-0.012, 1.641, 24.614], [8.735, 5.747, 24.192], [5.238, 1.968, 22.803], [6.964, 4.937, 16.671], [3.355, 7.556, 19.129], [5.237, 5.746, 24.193], [8.736, 1.97, 22.801], [-0.015, 4.451, 24.56], [8.434, 3.152, 18.788], [3.39, 1.848, 19.019], [3.388, 0.606, 20.639], [1.736, 7.215, 22.8], [10.23, 0.601, 20.708], [6.986, 8.335, 23.089], [8.484, 9.523, 16.922], [6.344, 6.097, 17.768], [10.193, 6.752, 15.896], [2.052, 10.095, 15.153], [3.393, 8.711, 17.057], [6.071, 3.16, 15.126], [10.13, 5.539, 14.722], [4.415, 7.329, 14.76], [2.496, 3.782, 18.469], [7.535, 3.672, 14.212], [10.352, 7.362, 19.238], [2.579, 8.021, 15.152], [3.052, 1.307, 14.696], [5.066, 0.66, 18.811], [4.48, 6.081, 17.671], [2.048, 6.032, 15.954], [3.521, 5.58, 12.961], [7.287, 0.391, 17.701], [9.653, 3.332, 12.27], [3.543, 8.518, 20.885], [0.897, 8.158, 16.439], [4.844, 2.444, 14.146], [5.112, 8.662, 18.829], [5.921, 2.475, 16.728], [1.596, 0.931, 18.819], [3.387, 0.862, 17.022], [8.587, 2.228, 13.282], [6.75, 1.762, 12.181]]}, "run_times": ["melt and quench of 2 cells with the learned potential PET-MAD, 64 runs (172 atoms): 2,144 to 6,633 s each on 4 vCPUs (AMD EPYC, Intel Xeon).", "r²SCAN relaxation, 127 runs (172 atoms): 118 to 975 s each on 16 vCPUs (AMD EPYC, Intel Xeon).", "HSE06 single point, 4 runs (172 atoms): 532 to 841 s each on 16 vCPUs (AMD EPYC)."]}